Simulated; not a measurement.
{"formula": "Ca3Al3NbSi2O14", "space_group": "P321", "property": "point defect", "of": {"defect": "Ti on Nb's site"}, "method": {"name": "DD-RSH-CAM supercell at one k-point, with the atoms held where r²SCAN left them after a search in PBEsol, and corrected for its size", "program": "VASP 6.6.1, with our DFT code for the band gap and the permittivities, and pydefect 0.10.1 for the correction", "known_error": "Four deep acceptors' levels were 0.4 to 1.2 eV deeper than measured."}, "notes": ["Charges from +3 to −1 were calculated, in a supercell of 69 atoms whose images lie 9.4 Å apart. There, at one mean-value k-point, away from Γ, VASP relaxed 18 defect structures with PBEsol, and then, with r²SCAN, the best at each charge that the defect held. A relaxation stops, often at its first step in the second functional, once it is predicted to gain under 4 meV more in the first or 8 meV in the second, and that gain is counted. One that runs out of steps may have up to 50 meV left. The size correction (after Kumagai and Oba) uses a static permittivity of 14.0 to 17.0 by axis.", "Only the nearest neighbours are listed, so longer bonds may be left out.", "The remaining notes are on the crystal's structure and ground state.", "In a wide-gap oxide of Ti, V, Nb, Ta, Mo or W, the gap in r²SCAN is typically 0 to 15% below the measured edge of absorption, by our tests."], "caution": "Some of these results are doubtful; see the notes after them.", "structure": {"cell": {"a": 8.011, "c": 4.911}, "sites": [["Ca", "3e", 0.4232, 0, 0], ["Al", "3f", 0.7435, 0, 0.5], ["Nb", "1a", 0, 0, 0], ["Si", "2d", "1/3", "2/3", 0.4558], ["O", "2d", "1/3", "2/3", 0.7812], ["O", "6g", 0.0905, 0.2269, 0.7579], ["O", "6g", 0.155, 0.6835, 0.3197]], "relaxed_in": "r²SCAN", "starting_structure": "a calculated one from the Materials Cloud three-dimensional crystals database, as copied in the data set Massive Atomic Diversity"}, "values": {"host_band_gap_eV": 7.68, "stable_charges": [0, -1], "further_charges_may_be_stable": true, "transition_levels": [{"charges": "0/-1", "above_valence_band_eV": 2.71, "below_conduction_band_eV": 4.97}]}, "ground_state": {"method": "r²SCAN", "program": "our DFT code", "energy_above_hull_meV_per_atom": 17, "magnetic_order": "none"}, "notes_on_the_results": {"notes": ["VASP then ran DD-RSH-CAM on three of the defect's structures and on the perfect cell, with the atoms held. Those are the states that were stable in r²SCAN or might become so, with any other spin that lay lowest in PBEsol but that neither of the two could hold, and the hybrid hasn't tested any other charge. The valence-band top is the perfect cell's highest level, moved by r²SCAN's step from its k-point to the true top, and the gap of 7.7 eV is DD-RSH-CAM's by our DFT code. DD-RSH-CAM's share of exact exchange falls from 100% at short range to 32% at long range, which is the inverse of the crystal's electronic permittivity, and is half way between at 0.3 Å. Where a band edge is made of d levels whose shell isn't full, DD-RSH-CAM's gap can be far too wide: by 1 to 3 eV in the monoxides from MnO to NiO (Liu et al., 2020, J. Phys.: Condens. Matter 32, 015502). In our tests it is 0.7 eV too wide in TiO₂, whose shell is empty, and in LiCoO₂, whose cobalt has no moment, it is 6.5 eV where HSE06 gives 4.2.", "As the Fermi level rises through the gap, the defect's charge goes from 0 to −1. (0/−1) lies 2.71 eV above the valence-band top and 4.97 eV below the conduction-band bottom. No positive state was found to be stable in the gap (but no starting structure put a second hole into the first one's distortion).", "Counting from the valence-band top, the study from r²SCAN's energies, in HSE06's gap of 5.6 eV, has (0/−1) at 1.66 eV. That puts (0/−1) 3.93 eV below HSE06's conduction-band bottom. That study's energy at a charge of 0 isn't plain r²SCAN's, whose self-interaction tends to spread a carrier. The trapped hole's energy is taken from its orbital, as calculated in the same structure without that carrier.", "At a charge of −1, it has 6 O at 1.97 Å, where Nb had 6 O at 1.98 Å. At a charge of 0, with one unpaired electron and 79% of the atoms' spin on one O, it has 6 O at 1.85 to 2.18 Å, where Nb had 6 O at 1.98 Å.", "At a charge of 0, DD-RSH-CAM leaves a force of 1.0 eV/Å, net of any in the perfect cell, on an atom, so that state might gain up to some tenths of an eV by relaxing. With self-interaction taken out, the study in r²SCAN traps a hole 1.66 eV from the valence-band top, at a charge of 0. Methods can differ by half an eV or more on such a carrier, even on one structure.", "Where Ti has a partly filled d or f shell, its levels are less sure, since its structures and spins come from semilocal functionals, and a hybrid too can misplace such a shell. At a charge of +2, r²SCAN's own state would be stable. It is left out, since this method can't put a further hole's energy on the same footing as the trapped first one's, so the defect may well turn positive."]}, "run_times": {"this_property": ["Our DFT code, r²SCAN DFPT permittivity and Born charges with their ground state (23 atoms, 36 k-points, further k-points of its own for the field's response): 13 s on 16 vCPUs (AMD EPYC).", "Our DFT code, RPA@r²SCAN dielectric matrix at one q-point with its ground state (23 atoms, 2 k-points, 1,139 empty bands, 150 eV screening cutoff): 15 s on 16 vCPUs (AMD EPYC).", "Our DFT code, DD-RSH-CAM single point (23 atoms, 36 k-points): 48 s on 16 vCPUs (AMD EPYC).", "Our DFT code, DD-RSH-CAM's screened stand-in single point with band energies (23 atoms, 36 k-points, bands at 5 k-points): 74 s on 16 vCPUs (AMD EPYC).", "Our DFT code, r²SCAN single point (23 atoms, 36 k-points): 12 s on 4 vCPUs (AMD EPYC).", "Our DFT code, HSE06 single point with band energies (23 atoms, 36 k-points, bands at 5 k-points): 79 s on 16 vCPUs (AMD EPYC).", "Our DFT code, r²SCAN single point with band energies (23 atoms, 72 k-points, bands at 4 k-points): 16 s on 4 vCPUs (AMD EPYC).", "Our DFT code, r²SCAN DFPT Γ-point phonons, permittivity and Born charges with their ground state (23 atoms, 36 k-points, further k-points of its own for the field's response): 42 s on 16 vCPUs (AMD EPYC).", "pydefect, finite-size charge corrections, 29 runs: 2 to 4 s each on 4 vCPUs, summing to 81 s.", "Its runs, timed or not, include those on the perfect crystal, and the semilocal search for the defect's structures."]}}